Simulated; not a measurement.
{"formula": "BaP2", "space_group": "P2_1/c", "property": "vacancy", "of": {"defect": "P vacancy", "site": ["P", "4e", 0.32, 0.6263, 0.9686], "charge": 0}, "method": {"name": "r²SCAN+rVV10 supercell, relaxed in a fixed cell", "program": "dft", "known_error": "In 25 pure metals the vacancy's energy was 0.3 eV from the measured one on average and up to 1.1 eV off, and five vacancies other than O's in compounds with a gap were 0.2 to 1.1 eV too low; no alloy or metallic compound was checked, and of magnetic compounds only two oxides, whose O vacancies were 0.3 and 0.9 eV too high."}, "notes": ["It is in a supercell of 72 atoms that repeats every 12.7 Å.", "In the compound the chemical potential of P is at most its element's, and wherever it is lower, the vacancy costs less by as much.", "Only the neutral defect was calculated, though in a crystal with a gap a charged one may cost less.", "An element's sites are numbered in the order in which the structure lists them."], "caution": "The crystal's structure or ground state is in some doubt; see the notes after the results.", "structure": {"cell": {"a": 6.372, "b": 12.17, "c": 7.711, "beta": 126.73}, "sites": [["Ba", "2a", 0, 0, 0], ["Ba", "4e", 0.2731, 0.1611, 0.6666], ["P", "4e", 0.1764, 0.7054, 0.3473], ["P", "4e", 0.32, 0.6263, 0.9686], ["P", "4e", 0.4319, 0.6075, 0.3045]], "relaxed_in": "r²SCAN+rVV10", "starting_structure": "a calculated one from the Materials Project"}, "values": {"formation_energy_with_its_atom_put_in_its_element_eV": 1.21, "the_same_with_no_atom_moved_eV": 1.56, "element_as": "black P (space group Cmce; measured enthalpies usually start from red P or else from white P, which lies higher)", "change_of_net_moment_muB": 1.0}, "ground_state": {"method": "r²SCAN+rVV10", "program": "dft", "energy_above_hull_meV_per_atom": 0, "magnetic_order": "none"}, "notes_on_the_results": {"notes": ["Of the sites that DFT relaxed, the cheapest is P2.", "Relaxing moves the nearest atoms: 2 P by between 0.45 Å inwards and 0.03 Å outwards. The only distance that shortens by 0.4 Å or more, to under 3.6 Å, is Ba–P, from 3.93 to 3.48 Å.", "The crystal's gap in r²SCAN+rVV10 is 0.72 eV, and the vacancy leaves 1.0 empty states in it, about 0.4 eV above the valence band. Its filled levels lie up to about 0.1 eV above the valence band.", "A learned potential (PET-OMat) gave DFT its first guesses. It also pushed the atoms around this vacancy to look for other minima, and the lowest that it reached in that way led DFT to the same energy as another starting structure. From the undistorted crystal, DFT reached the same energy. Also relaxed: P3, 0.17 eV higher (its largest move is P's 0.42 Å and its shortest new contact is Ba–P at 3.48 Å); P1, 0.39 eV higher (its largest move is P's 0.60 Å and its shortest new contact is Ba–P at 3.50 Å).", "The remaining notes are on the crystal's structure and ground state.", "At its size, the gap in r²SCAN+rVV10 is typically 20 to 40% too narrow, by our tests, and can be under half the real one."]}, "run_times": {"this_property": ["The learned potential PET-OMat, relaxations of a supercell with a vacancy (71 atoms, 3 defect positions): 54 s on 16 vCPUs (Intel Xeon).", "r²SCAN+rVV10 relaxation in a fixed cell, 17 runs (6 k-points): from 41 s (71 atoms, 6 steps) to 84 s (71 atoms, spin-polarised, 5 steps) on 16 vCPUs (AMD EPYC), summing to 18 min.", "r²SCAN+rVV10 single point, 24 runs: from 11 s (18 atoms, 108 k-points) to 3.2 min (71 atoms, 3×3×3 k-mesh, spin-polarised) on 16 vCPUs (AMD EPYC), summing to 21 min.", "r²SCAN+rVV10 single point (18 atoms, 24 k-points): 13 s on 4 vCPUs (AMD EPYC).", "Together these used 11 vCPU-hours.", "Its runs, timed or not, include those on the perfect crystal, but not any shared ones behind its element's energy."]}}